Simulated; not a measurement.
{"formula": "CdSnP2", "space_group": "I-42d", "property": "core-level binding energy in X-ray photoemission", "of": {"line": "Cd 3d5/2"}, "method": {"name": "HSE06 without the valence electrons' spin–orbit coupling, with a core electron taken out of one atom in a supercell of 64 atoms, and the valence electrons relaxed (ΔSCF)", "program": "dft", "known_error": "In our tests without moments, this calculation in HSE06 put 15 measured lines of elements past Ti too low by 0.4 to 2.8 eV, so only differences between one element's crystals should be set against measurements."}, "notes": ["The hole leaves the supercell charged. The DFT code adds 0.17 eV for its periodic images, with the electrons' permittivity of 10.4 to 10.5 that it gives in r²SCAN.", "Counted from the valence band's top, an energy tells as much of that top as of the atom's charge, and a spectrum that is counted from the Fermi level would lie higher.", "The energies are the calculation's own, with no measured line to set their scale. In the supercell, the DFT code's search for a lower state of the electrons was off. Satellites, vibrations and surfaces are left out."], "caution": "The crystal's structure or ground state is in some doubt; see the notes after the results.", "structure": {"cell": {"a": 5.911, "c": 11.551}, "sites": [["Cd", "4a", 0, 0, 0], ["Sn", "4b", 0, 0, 0.5], ["P", "8d", 0.2571, 0.25, 0.125]], "relaxed_in": "r²SCAN+rVV10", "starting_structure": "a calculated one from the Materials Project"}, "values": {"binding_energy_from_the_valence_band_top_eV": 401.92, "counted_from": "the valence band's top"}, "ground_state": {"method": "r²SCAN+rVV10", "program": "dft", "energy_above_hull_meV_per_atom": 0, "magnetic_order": "none"}, "notes_on_the_results": {"notes": ["The same calculation in plain r²SCAN gives 404.46 eV. Part of that difference is the core's own, and alike in all of the element's crystals.", "The remaining notes are on the crystal's structure and ground state.", "At its size, the gap in r²SCAN+rVV10 is typically 20 to 40% too narrow, by our tests, and can be under half the real one."]}, "run_times": {"this_property": ["HSE06 single point (8 atoms, 72 k-points): 23 s on 16 vCPUs (AMD EPYC).", "r²SCAN DFPT permittivity and Born charges with their ground state (8 atoms, 147 k-points, 256-point k-mesh for the field's response in a reduced basis): 88 s on 16 vCPUs (AMD EPYC).", "pydefect, image-charge correction: 3 s on 4 vCPUs (AMD EPYC).", "HSE06 ΔSCF core-level binding energy from a ground state and a spin-polarised core-hole run (64 atoms, 9 k-points): 34 min on 32 vCPUs (Intel Xeon).", "r²SCAN+rVV10 single point (8 atoms, 72 k-points): 23 s on 4 vCPUs (AMD EPYC).", "r²SCAN single point (8 atoms, 72 k-points): 4 s on 4 vCPUs (AMD EPYC).", "r²SCAN ΔSCF core-level binding energy from a ground state and a spin-polarised core-hole run (64 atoms, 9 k-points): 70 s on 16 vCPUs (AMD EPYC).", "Together these used 19 vCPU-hours."]}}